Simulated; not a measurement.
{"fragment": "TaCl", "formula": "TaCl", "face": "Al₃Ta(110)", "about": "Part of a network of reactions for the thermal atomic layer deposition of Al3Ta on itself. The slab was cut from the crystal at rev-vdW-DF2's lattice (a = 3.846, c = 8.550 Å), and is 8.1 Å thick, with its lowest 57% of atoms held and Al outermost. In rev-vdW-DF2 it had the lowest surface energy of 23 endings of 9 low-index faces that aren't polar, each in its smallest cell, at chemical potentials midway between those of the film's equilibria with its two neighbouring solids. In rev-vdW-DF2's tests of this slab with Cl, CO and an adatom, a finer k-mesh than the energies' moved an energy of adsorption by up to 0.01 eV (0.7%), a wider cell (where the site was the same) by 0.01 eV (0.6%), and more held layers by 0.04 eV (2.3%), where the percentages are of those energies' mean size.", "method": "Plane-wave PAW DFT. rev-vdW-DF2 made the structures and vibrations, from starts that learned potentials proposed, and r²SCAN+rVV10, optB88-vdW and RPBE are single points on those structures. optB88-vdW is close kin to rev-vdW-DF2, so their agreement shows little, and RPBE has no dispersion, so it binds large fragments too weakly. A star marks what is adsorbed. Each fragment is alone in its cell on a clean face, where a film that grows is crowded and rough. Energies are electronic, with no zero-point energy unless they say so. The slab is Al66Ta18, with its lowest 48 atoms held, in a cell of 1.40 nm² by 25 Å, with a dipole correction. Its k-mesh is 2×2 shifted for structures and 3×3 for energies, which are extrapolated from a Gaussian smearing of 0.2 eV. Each energy had a search for lower electronic states. rev-vdW-DF2's also tested for a magnet, and the other methods have spin only where it found one. Free molecules and solids were relaxed in rev-vdW-DF2 too, in cells and meshes of their own, and each method has one cutoff for them and the slab. Atoms count as bonded within 1.22 times the sum of their covalent radii plus 0.1 Å, and hollows of different stacking aren't told apart. Wavenumbers are with the slab held still, so by the reduced mass the stretch of a bond to one of its atoms is too low, by up to about half where that atom is much the lighter.", "search": "The learned potential PET-MAD relaxed 40 starts, which were made by docking it at random sites. It then tried 16 changes to the lowest. Another learned potential relaxed 48 more starts. DFT relaxed 5 of the proposed structures.", "known_errors": ["Against 9 binding energies of H, O and small molecules on Ru, Rh and Ir, derived from measurements, the mean absolute error was 0.33 eV (29% of the mean size) in rev-vdW-DF2, 0.49 (43%) in r²SCAN+rVV10, 0.33 (29%) in optB88-vdW and 0.29 (25%) in RPBE. In rev-vdW-DF2, all of them were too strong. RPBE's error is mostly that of NH₃ and two alkanes, which it binds too weakly or not at all. In rev-vdW-DF2, 7 differences between them of over 0.2 eV (0.61 on average) were 25% off, and 100% had the right sign. So rev-vdW-DF2 missed our pass mark (0.2 eV and 25%, with differences under 50% off and 85% right in sign). Trends between faces are barely tested. No measured case had a halogen, a precursor or a large ligand, or was on Mo or a compound.", "In all 26 whole reactions that were checked against tabulated enthalpies (of metal halides, carbonyls and RuO₄), all four methods put the way from the gaseous precursor to the film too far uphill, by a mean 1.6 to 1.9 eV a molecule (47% to 57% of the mean size). Their spread doesn't show this error, and how it's shared among the steps is unknown.", "A random 75 early fragments were searched again, about three times as hard and from another seed. In rev-vdW-DF2 that found a state over 0.1 eV lower (3% of a mean formation energy) in 6 of them, by at most 0.8 eV. The larger ones among them had had about 50 to 65 starts on PET-MAD, where later ones have 112."], "formation_energy_eV": {"reaction": "Ta(solid) + HCl(g) → TaCl* + 0.5 H2(g)", "rev-vdW-DF2": -0.19, "r²SCAN+rVV10": -0.28, "optB88-vdW": -0.32, "RPBE": -0.21, "range": "0.13 eV, 52% of their mean size (0.13 eV without RPBE)", "signs": "agree"}, "in_rev-vdW-DF2": {"bonded": "Ta to 5 Al", "bonds_to_the_slab_Å": {"Ta1–Al(s)": [2.64, 2.74, 2.74, 2.74, 2.74]}, "own_bonds_Å": {"Ta1–Cl2": 2.28}, "bader_charge_e": -0.88, "bader_charges_e": {"Ta1": -0.3, "Cl2": -0.58}, "work_function_eV": {"clean": 4.01, "with_it": 4.47}, "largest_move_of_a_slab_atom_Å": 0.3, "wavenumbers_cm-1": "40 51 99 121 126 371", "poses_and_their_eV_above_it_on_the_structures_mesh": [["Ta to 5 Al", 0.0], ["Ta to 5 Al and 1 Ta", 0.1]], "structure_Å": "Ta1 0.00 0.00 1.30; Cl2 0.02 0.00 3.58; Al(s) -0.01 0.00 -1.34; Al(s) -1.34 -2.08 0.12; Al(s) 1.33 2.08 0.12; Al(s) 1.33 -2.08 0.12; Al(s) -1.34 2.08 0.12"}, "run_times": ["a search for a fragment's poses with the learned potential PET-MAD (86 atoms): 156 s on 16 vCPUs (AMD EPYC).", "relaxations with a learned potential, and not DFT (86 atoms): 9 s on one shared H100.", "rev-vdW-DF2 relaxation of a slab, 6 runs (84 to 86 atoms): 35 to 598 s each on 16 vCPUs (AMD EPYC, Intel Xeon).", "rev-vdW-DF2 single point on a slab, with a search for lower electronic states, 4 runs (84 to 86 atoms): 18 to 630 s each on 16 vCPUs (AMD EPYC, Intel Xeon).", "r²SCAN+rVV10 single point on a slab, with a search for lower electronic states, 2 runs (84 to 86 atoms): 121 to 126 s each on 16 vCPUs (AMD EPYC).", "optB88-vdW single point on a slab, with a search for lower electronic states, 2 runs (84 to 86 atoms): 29 to 270 s each on 16 vCPUs (AMD EPYC, Intel Xeon).", "RPBE single point on a slab, with a search for lower electronic states, 2 runs (84 to 86 atoms): 28 to 91 s each on 16 vCPUs (AMD EPYC, Intel Xeon).", "rev-vdW-DF2 force constants of an adsorbate by finite differences in the DFT code (86 atoms): 163 s on 16 vCPUs (AMD EPYC)."]}